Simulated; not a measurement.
{"formula": "SrHf(AsO4)2", "space_group": "C2/m", "property": "orbital make-up of the electronic states", "method": {"name": "r²SCAN, with Löwdin's projections of the states", "program": "our DFT code", "known_error": "In our tests on 61 crystals, our DFT code and VASP agreed within 0.05 eV on a centre and 1 point on a share nine times in ten, but another choice of orbitals often changes a share by 10 to 60% of itself, and typically moves a centre by 0.1 eV, or by 0.3 for an early metal's d and 0.7 for a metal's p."}, "notes": ["Our DFT code projects the states on free atoms' orbitals, made orthogonal by Löwdin's method, and our own script averages over energy, so counts and shares are approximate.", "A shell's centre is the mean energy of the middle 80% of its filled states, over all its element's atoms, and its marks are the means around their 10% and 90% points. Its count includes its share of the bonds, so a formally empty shell has one too.", "What a shell has below the lowest energy that is counted, as in the 2s bands of N, O and F, is left out, so its count can be short.", "Energies are from the valence-band top, and states are counted down to −12 eV, or −17 for As 4s. A shell may have gaps between its marks, so its centre is a mean and needn't be a level. Weight in a distant band can pull a mark far out, and the centre too.", "The shares of the highest filled and the lowest empty state are means over any states that are degenerate with them. Those within 0.3 eV can differ, since a flatter band nearby can outweigh that state.", "The rest of the states lies in shells that aren't named, such as most elements' outer s, or in no orbital, as between the atoms. Most metals' empty p shells aren't projected on, so their neighbours' counts and shares take in part of that weight.", "The empty d shell of Sr is projected on for the shares, and not for the counts.", "The d shell of Sr is wide enough to take in part of the neighbours' states, so its weight in the filled states can be too high.", "These states are calculated without spin–orbit coupling, which would split Hf 5d.", "The remaining notes are on the crystal's structure and ground state.", "The gap in r²SCAN is typically 20 to 30% too narrow, by our tests."], "structure": {"cell": {"a": 8.433, "b": 5.583, "c": 7.578, "beta": 92.24}, "sites": [["Sr", "2a", 0, 0, 0], ["Hf", "2c", 0, 0, 0.5], ["As", "4i", 0.3667, 0, 0.7268], ["O", "4i", 0.2374, 0, 0.5525], ["O", "4i", 0.2939, 0, 0.9258], ["O", "8j", 0.0193, 0.2503, 0.296]], "relaxed_in": "r²SCAN", "starting_structure": "a calculated one, made by putting other elements into a structure from the Materials Project or the Crystallography Open Database and relaxing it with the learned potential PET-OMat"}, "values": {"filled_shells": {"Hf 5d": {"electrons_per_atom": 1.7, "centre_eV": -3.59, "lower_mark_eV": -6.8, "upper_mark_eV": -1.5}, "As 4s": {"electrons_per_atom": 0.5, "centre_eV": -8.22, "lower_mark_eV": -8.6, "upper_mark_eV": -7.1}, "As 4p": {"electrons_per_atom": 1.2, "centre_eV": -4.56, "lower_mark_eV": -5.5, "upper_mark_eV": -2.4}, "O 2p": {"electrons_per_atom": 5.0, "centre_eV": -2.25, "lower_mark_eV": -5.6, "upper_mark_eV": -0.5}}, "shares_within_0.3_eV_of_the_valence_band_top_percent": {"O 2p": 97, "As 4p": 1, "the rest": 2}, "shares_within_0.3_eV_of_the_conduction_band_bottom_percent": {"Hf 5d": 43, "As 4s": 22, "O 2p": 14, "Sr 4d": 1, "As 4p": 1, "the rest": 18}, "shares_of_the_highest_filled_state_percent": {"O 2p": 98, "the rest": 1}, "shares_of_the_lowest_empty_state_percent": {"Hf 5d": 51, "As 4s": 23, "O 2p": 11, "Sr 4d": 3, "As 4p": 2, "the rest": 10}}, "ground_state": {"method": "r²SCAN", "program": "our DFT code", "energy_above_hull_meV_per_atom": 7, "magnetic_order": "none"}, "run_times": {"this_property": ["Our DFT code, r²SCAN single point with density of states, 2 runs (12 atoms, 144 k-points, 1,152-point k-mesh for the density of states): 22 s each on 16 vCPUs (AMD EPYC).", "Of these, the runs added for the analysis of the shells (methods run: r²SCAN) used 5.9 vCPU-minutes.", "Of these, the runs added for the analysis of the band edges (methods run: r²SCAN) used 5.9 vCPU-minutes.", "A calculation may also rest on runs that weren't added for it."]}}